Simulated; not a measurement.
{"formula": "RbGeSbTe3", "space_group": "P2_1/m", "property": "electric field gradients and quadrupole couplings", "method": {"name": "r²SCAN+rVV10", "program": "dft", "known_error": "In our tests on 74 crystals, 83 quadrupole couplings of various elements lay typically 10% from the measured ones, and within 25% four times in five, though small ones can be far off."}, "notes": ["The gradients are for atoms at rest. Vzz is the tensor's principal value of largest size. A coupling is the size of eQVzz/h, for the isotope's tabulated quadrupole moment Q (Stone, IAEA, INDC(NDS)-0833, 2021). A site's number counts its element's sites in the structure's order.", "Spin–orbit coupling is left out, which can move the gradients at and beside Sb and Te. In our tests it moved some heavy elements' by next to nothing, and Bi's in Bi₂Se₃ by over half.", "The remaining notes are on the crystal's structure and ground state.", "Without spin–orbit coupling, a narrow gap in r²SCAN+rVV10 of a compound of Sb, Te, Hg or Tl can be too wide as well as too narrow."], "caution": "Some of these results are doubtful; see the notes after them.", "structure": {"cell": {"a": 9.251, "b": 4.246, "c": 11.818, "beta": 111.51}, "sites": [["Rb", "2e", 0.2361, 0.25, 0.2879], ["Ge", "2e", 0.1164, 0.25, 0.549], ["Sb", "2e", 0.6323, 0.25, 0.1569], ["Te", "2e", 0.1112, 0.25, 0.7743], ["Te", "2e", 0.6203, 0.25, 0.9021], ["Te", "2e", 0.6699, 0.25, 0.4297]], "relaxed_in": "r²SCAN+rVV10", "starting_structure": "a calculated one from the Alexandria database"}, "values": {"sites": {"Rb": {"Vzz_1e21_V_per_m2": -2.33, "asymmetry": 0.7, "isotope": "87Rb", "quadrupole_coupling_size_MHz": 7.54, "highest_NQR_line_MHz": 4.07}, "Ge": {"Vzz_1e21_V_per_m2": -6.84, "asymmetry": 0.21, "isotope": "73Ge", "quadrupole_coupling_size_MHz": 32.4, "highest_NQR_line_MHz": 5.38}, "Sb": {"Vzz_1e21_V_per_m2": 2.38, "asymmetry": 0.81, "Vzz_axis": "at 45° to its shortest bond (to Te)", "isotope": "121Sb", "quadrupole_coupling_size_MHz": 31.3, "highest_NQR_line_MHz": 8.53}, "Te1": {"Vzz_1e21_V_per_m2": 17.8, "asymmetry": 0.27}, "Te2": {"Vzz_1e21_V_per_m2": 4.38, "asymmetry": 0.63}, "Te3": {"Vzz_1e21_V_per_m2": 16.1, "asymmetry": 0.78}}}, "ground_state": {"method": "r²SCAN+rVV10", "program": "dft", "energy_above_hull_meV_per_atom": 17, "magnetic_order": "none"}, "notes_on_the_results": {"notes": ["By Löwdin's projections, Sb's p orbital along the axis of Vzz holds 0.87 electrons, and the two across it 0.88 each on average. These counts move charge from anions to cations, so they compare only between sites with like neighbours, and to about 0.03 electron. In our tests an imbalance of under 0.2 electron followed the gradient poorly.", "Where the asymmetry is near 1, Vzz's sign and axis say little."]}, "run_times": {"this_property": ["r²SCAN+rVV10 single point with electric field gradients (12 atoms, 96 k-points): 23 s on 16 vCPUs (Intel Xeon).", "r²SCAN+rVV10 single point (12 atoms, 96 k-points): 39 s on 16 vCPUs (Intel Xeon).", "Together these used 17 vCPU-minutes."]}}